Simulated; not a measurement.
{"material": "Fm-3m PaN(100) on Cmcm FeAl₆(111)", "family": "joints between two conductors", "design": {"substrate": "FeAl6", "film": "PaN", "fit": 1}, "method": "One abrupt interface between two stoichiometric slabs in vacuum, at 0 K, with the film strained to the substrate. Indices are on the axes of each space group's standard setting. Each crystal was relaxed beforehand in r²SCAN+rVV10 in VASP. The learned potential PET-MAD ranked its faces and endings, and with D3 chose the arrangement, and but for magnetic metals and some other magnets set the film's thinning and inner displacements and each slab's far face, which DFT holds as they are. r²SCAN+rVV10 in our DFT code (PAW, 480 eV, dipole correction) relaxed up to 6 Å on each side of the interface, and the same atoms of each slab alone, for up to three pairs of endings. The values are those of the pair with the highest work of separation less the cost of its two cuts, which is the potential's less what the bare slabs gain in DFT.", "check_against_measurements": {"summary": "The works were compared with published values for 30 pairs. The 6 pairs of solid elements, whose values rest on estimated surface energies, were 0.27 J/m² off (root mean square), but the 24 of a metal on a carbide, nitride or boride, mostly measured as liquid drops and then raised by 28% (the median by which the solid metals' calculated surface energies exceed their liquids' measured surface tensions), were 1.3 J/m² too high on average, and their differences hardly beat predicting none (1.15 against 1.26 J/m²). The work functions of 41 faces, nearly all of elements, were 0.31 eV off, and 0.11 eV too low on average. Works between other compounds, and the distance, are unchecked. About a fifth of the library was added after this comparison: most of its magnets, ordered alloys and semimetals, every crystal of over 24 atoms, and those with Pr, Nd or a noble gas.", "properties": {"work of separation": {"bar": "missed, with an error in a change of 1.18 J/m², against a bar of 0.45 and 1.44 for predicting no change", "least_change_taken_as_resolved": "1.45 J/m²"}, "contact potential": {"bar": "missed, with an error in a change of 0.41 eV, against a bar of 0.30 and 0.82 for predicting no change", "least_change_taken_as_resolved": "0.45 eV"}}}, "warnings": ["Nothing tests how far the two crystals would react in time, or whether this interface could be grown. Other faces, endings or oxygen contents can give very different values."], "substrate": {"formula": "FeAl6", "space_group": "Cmcm", "lattice_lengths_A": [7.368, 6.39, 8.665], "face": "(111)", "cells_in_the_ending": 1, "outer_planes_before_relaxing": "Al₂, FeAl₂ at 0.5 Å, Al at 0.8 Å, Al at 1.3 Å", "on_the_relaxed_bare_face": "each element's outermost atom lies at a depth of 0.0 Å for Al and 0.7 Å for Fe", "bare_work_function_eV": 4.36}, "film": {"formula": "PaN", "space_group": "Fm-3m", "lattice_lengths_A": [4.935, 4.935, 4.935], "face": "(100)", "cells_in_the_ending": 1, "outer_planes_before_relaxing": "PaN, PaN at 2.5 Å", "on_the_relaxed_bare_face": "each element's outermost atom lies at a depth of 0.0 Å for N and 0.1 Å for Pa", "note": "The lattice lengths are the unstrained crystal's, and the bare levels the strained film's.", "bare_work_function_eV": 2.74}, "fit": "4 cells of PaN(100) on 1 of FeAl₆(111), with [001] along [1-10], in 48.4 Å² and 82 atoms; the film is strained by +3.3% and −3.9% in the plane and +0.3% along its normal", "values": {"work_of_separation_J_per_m2": 2.38, "shortest_distance_across_A": 2.0, "contact_potential_eV": -1.63}, "standard_errors": {}, "definitions": {"work_of_separation_J_per_m2": "The energy to part the interface into two relaxed slabs, with the film still strained.", "shortest_distance_across_A": "The shortest distance between an atom of the substrate and one of the film.", "contact_potential_eV": "The film's work function less the substrate's, on the bare faces that join."}, "search": ["the learned potential PET-MAD, with D3's dispersion, relaxed 32 placings, and has a work of separation of 2.38 J/m² for this one", "FeAl₆ ends, before relaxing and in one cell of its face, in Al₂, FeAl₂ at 0.5 Å, Al at 0.8 Å, Al at 1.3 Å", "PaN ends, before relaxing and in one cell of its face, in PaN, PaN at 2.5 Å"], "other_endings": [], "bonding": "shortest distance across 2.00 Å (N–Al, the film's atom first); contacts within 1.17 times their covalent radii and 0.7 Å of both atoms' shortest: N–Al 4.1 per nm² at 2.00–2.04 Å, Pa–Fe 2.1 per nm² at 2.88 Å, Pa–Al 12.4 per nm² at 3.01–3.52 Å", "structure": {"cell_A": [[4.877, 0.0, 0.0], [0.69, 9.919, 0.0], [0.0, 0.0, 38.4]], "symbols": "Al Al Al Al Fe Al Al Al Al Fe Al Al Al Al Al Al Al Al Fe Al Al Al Al Fe Al Al Al Al Al Al Al Al Fe Al Al Al Al Fe Al Al Al Al Pa N Pa N Pa N Pa N Pa N Pa N Pa N Pa N Pa N Pa N Pa N Pa N Pa N Pa N Pa N Pa N Pa N Pa N Pa N Pa N", "substrate_atoms": 42, "positions_from_the_learned_potential_A": [[4.81, 9.16, 7.49], [1.33, 6.61, 7.49], [2.39, 3.99, 7.77], [4.72, 2.34, 7.69], [2.3, 8.8, 8.11], [2.27, 1.24, 7.84], [3.68, 6.94, 8.61], [4.84, 4.7, 8.9], [0.55, 0.47, 9.67], [1.19, 2.86, 9.77], [3.64, 9.23, 9.96], [1.27, 7.65, 10.07], [2.4, 5.07, 10.26], [3.6, 2.46, 10.28], [4.05, 6.86, 11.58], [0.37, 4.29, 11.66], [1.62, 1.73, 11.94], [4.11, 0.16, 12.03], [1.55, 6.49, 12.23], [2.36, 8.9, 12.35], [2.86, 4.62, 12.89], [4.09, 2.43, 13.3], [5.35, 8.07, 13.9], [0.52, 0.55, 13.99], [2.91, 6.88, 14.17], [0.46, 5.32, 14.23], [1.68, 2.71, 14.53], [2.9, 0.15, 14.58], [3.28, 4.52, 15.83], [4.45, 1.98, 15.89], [1.58, 9.44, 16.25], [4.04, 7.88, 16.27], [0.81, 4.17, 16.34], [1.62, 6.61, 16.52], [1.92, 2.24, 17.29], [3.41, 0.19, 17.75], [4.52, 5.76, 17.98], [0.6, 8.14, 18.19], [2.02, 4.62, 18.38], [4.37, 3.07, 18.33], [0.86, 0.32, 18.99], [3.1, 7.79, 18.89], [3.05, 0.26, 30.84], [0.59, 0.26, 30.91], [0.61, 0.25, 28.44], [3.04, 0.26, 28.54], [3.05, 0.26, 25.99], [0.61, 0.26, 25.99], [0.64, 0.22, 23.49], [3.06, 0.26, 23.48], [3.17, 0.26, 20.99], [0.73, 0.39, 21.05], [3.4, 5.21, 30.84], [0.94, 5.22, 30.91], [0.96, 5.21, 28.44], [3.39, 5.22, 28.54], [3.4, 5.22, 25.99], [0.96, 5.22, 25.99], [0.94, 5.24, 23.56], [3.36, 5.22, 23.48], [3.4, 5.12, 21.0], [0.88, 5.27, 21.29], [0.79, 2.73, 30.84], [3.2, 2.74, 30.91], [3.23, 2.73, 28.44], [0.78, 2.74, 28.54], [0.79, 2.74, 25.99], [3.22, 2.74, 25.99], [3.26, 2.71, 23.56], [0.8, 2.74, 23.49], [0.91, 2.78, 21.02], [3.26, 2.67, 21.27], [1.13, 7.69, 30.84], [3.55, 7.7, 30.91], [3.57, 7.69, 28.44], [1.12, 7.7, 28.54], [1.13, 7.7, 25.99], [3.57, 7.7, 25.99], [3.53, 7.71, 23.47], [1.08, 7.7, 23.5], [0.94, 7.64, 20.9], [3.31, 7.54, 21.02]], "relaxed_positions_A": [[4.81, 9.16, 7.49], [1.33, 6.61, 7.49], [2.39, 3.99, 7.77], [4.72, 2.34, 7.69], [2.3, 8.8, 8.11], [2.27, 1.24, 7.84], [3.68, 6.94, 8.61], [4.84, 4.7, 8.9], [0.55, 0.47, 9.67], [1.19, 2.86, 9.77], [3.64, 9.23, 9.96], [1.27, 7.65, 10.07], [2.4, 5.07, 10.26], [3.6, 2.46, 10.28], [4.05, 6.86, 11.58], [0.37, 4.29, 11.66], [1.62, 1.73, 11.94], [4.11, 0.16, 12.03], [1.55, 6.49, 12.23], [2.36, 8.9, 12.35], [2.86, 4.62, 12.89], [4.09, 2.43, 13.3], [5.33, 8.06, 13.9], [0.52, 0.55, 13.99], [2.91, 6.87, 14.18], [0.47, 5.31, 14.26], [1.69, 2.7, 14.58], [2.9, 0.16, 14.59], [3.27, 4.49, 15.9], [4.46, 1.98, 15.93], [1.56, 9.42, 16.26], [4.01, 7.87, 16.29], [0.8, 4.16, 16.38], [1.62, 6.59, 16.55], [1.92, 2.25, 17.42], [3.41, 0.18, 17.77], [4.47, 5.78, 17.99], [0.58, 8.11, 18.18], [2.0, 4.64, 18.49], [4.36, 3.09, 18.41], [0.85, 0.28, 19.06], [3.14, 7.82, 18.99], [3.1, 0.3, 30.86], [0.64, 0.31, 30.93], [0.67, 0.3, 28.47], [3.1, 0.31, 28.56], [3.1, 0.3, 26.01], [0.67, 0.3, 26.01], [0.68, 0.29, 23.51], [3.11, 0.31, 23.52], [3.17, 0.34, 21.03], [0.71, 0.33, 21.05], [3.45, 5.26, 30.86], [0.99, 5.27, 30.93], [1.01, 5.26, 28.47], [3.44, 5.27, 28.56], [3.45, 5.26, 26.01], [1.01, 5.26, 26.01], [1.01, 5.27, 23.56], [3.45, 5.27, 23.53], [3.45, 5.21, 21.06], [0.97, 5.31, 21.23], [0.84, 2.78, 30.86], [3.25, 2.79, 30.93], [3.28, 2.78, 28.47], [0.83, 2.79, 28.56], [0.84, 2.78, 26.01], [3.28, 2.78, 26.01], [3.3, 2.78, 23.57], [0.84, 2.78, 23.54], [0.93, 2.81, 21.07], [3.38, 2.73, 21.22], [1.18, 7.74, 30.86], [3.6, 7.75, 30.93], [3.62, 7.74, 28.47], [1.18, 7.75, 28.56], [1.18, 7.74, 26.01], [3.62, 7.74, 26.01], [3.59, 7.76, 23.51], [1.16, 7.74, 23.53], [1.02, 7.7, 21.0], [3.43, 7.7, 21.01]], "largest_force_eV_per_A": 0.04}, "run_times": ["structure search with the learned potential PET-MAD and D3 (82 atoms): 165 s on 16 vCPUs (AMD EPYC).", "r²SCAN+rVV10 relaxation of a slab in our DFT code, 2 runs (40 to 82 atoms): 489 to 1,759 s each on 16 vCPUs (Intel Xeon).", "r²SCAN+rVV10 single point of a slab in our DFT code, 2 runs (40 to 82 atoms): 352 to 1,459 s each on 16 vCPUs (Intel Xeon).", "r²SCAN+rVV10 relaxation of a slab in our DFT code (42 atoms): 54 s on 16 vCPUs (Intel Xeon).", "r²SCAN+rVV10 single point of a slab in our DFT code (42 atoms): 28 s on 16 vCPUs (AMD EPYC)."]}